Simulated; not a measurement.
{"formula": "C26H26Br2N4O2", "space_group": "P-1", "property": "relaxed structure and formation energy", "method": {"name": "r²SCAN+rVV10", "program": "dft", "known_error": "On molecular and organic crystals with hydrogen in our tests, none with a Hubbard U, it put 14 formation energies 0.1 eV per atom below their measured enthalpies, and made volumes 5% too small, on average. Its competing phases and elements may have used any of our builds. Put on one zero, their energies agreed within 0.13 meV per atom in nine of ten, but about one magnetic run in fifty ended in another state."}, "notes": ["The hull is built from a list of measured and predicted phases of these elements, in the same method. Most of those were relaxed by a learned potential and then loosely by DFT, which in a few left the potential's cell as it was.", "The formation energy leaves out zero-point energy, which matters with so much hydrogen.", "The cohesive energy is relative to free atoms, and not to free molecules.", "An organic compound can lie far above the hull and still keep, since its bonds change only over high barriers.", "The groups are judged by their atoms' distances, and leave out bonds to metals.", "A label such as C1 counts that element's sites, in the structure's order.", "The formation energy is relative to graphite, H₂ molecules, O₂ molecules, N₂ molecules and solid Br₂.", "Our list of phases has no other structure of this formula, so none was compared."], "caution": "Some of these results are doubtful; see the notes after them.", "values": {"formation_energy_eV_per_atom": -0.084, "energy_above_hull_meV_per_atom": 237, "cohesive_energy_eV_per_atom": 4.9, "band_gap_eV": 1.28, "gap_is_direct": true, "least_direct_gap_eV": 1.28, "density_g_per_cm3": 1.68, "volume_Å3_per_atom": 9.68, "magnetic_order": "none", "covalent_groups_of_non_metals_per_formula_unit": {"C26H26Br2N4O2": 1}, "dimensions_of_bonding": 0, "is_polar": false, "nearest_neighbours_Å": {"C–H": 1.08, "C–O": 1.22, "C–N": 1.32, "C–C": 1.33, "C–Br": 1.9}, "neighbours": {"C1 and C6": "3 C at 1.37 to 1.52 Å", "C2": "1 O at 1.22 Å, 1 N at 1.37 Å and 1 C at 1.52 Å", "C3, C4 and C7": "2 H at 1.09 to 1.10 Å (106 to 107° apart) and 2 C at 1.49 to 1.53 Å (C–C–C 111 to 112°)", "C5": "1 H at 1.09 Å and 2 C at 1.33 and 1.49 Å (C–C–C 125°)", "C8": "1 N at 1.32 Å, 1 C at 1.39 Å (N–C–C 126°) and 1 Br at 1.90 Å", "C9": "2 H at 1.09 Å (108° apart), 1 N at 1.45 Å and 1 C at 1.52 Å (N–C–C 113°)", "C10": "2 H at 1.08 and 1.09 Å (117° apart) and 1 C at 1.33 Å", "C11 and C13": "1 H at 1.08 Å and 2 C at 1.39 to 1.40 Å (C–C–C 118 to 119°)", "C12": "2 N at 1.32 and 1.37 Å and 1 C at 1.42 Å", "H1, H2, H3, H4, H5, H6, H7, H8, H9, H10, H11, H12 and H13": "1 C at 1.08 to 1.10 Å", "O": "1 C at 1.22 Å", "N1": "3 C (2 at 1.37 and 1 at 1.45 Å)", "N2": "2 C at 1.32 Å (115° apart)", "Br": "1 C at 1.90 Å"}, "lowest_mixture_of_other_formulas": [{"formula": "C", "share_of_atoms": 0.4}, {"formula": "NH3·H2O", "space_group": "Pbca", "share_of_atoms": 0.233, "formation_energy_eV_per_atom": -0.675}, {"formula": "NH4Br", "space_group": "P-43m", "share_of_atoms": 0.2, "formation_energy_eV_per_atom": -0.6, "structure_is_from": "the Materials Project"}, {"formula": "CH4", "space_group": "I-43m", "share_of_atoms": 0.167, "formation_energy_eV_per_atom": -0.258, "structure_is_from": "the Materials Project"}], "energy_above_that_mixture_meV_per_atom": 237}, "measured": ["Measured at 173 K: a = 4.741 Å, b = 7.724 Å, c = 16.873 Å, α = 95.98°, β = 90.63° and γ = 92.94° (Journal of Materials Chemistry C, 2016; COD 7235050). The relaxed volume is 5.3% smaller. In the measured cell, the relaxed fractional coordinates put every atom but H within 0.15 Å of its measured place, and every H within 0.30 Å. A measured place of H is often rough, above all where it was found with X-rays, which hardly see H and put it too near the atom that it is bonded to.", "Measured: volume 10.23 Å³/atom (173 K, diffraction)."], "structure": {"cell": {"a": 4.651, "b": 7.524, "c": 16.749, "alpha": 95.63, "beta": 91.79, "gamma": 94.7}, "sites": [["C", "2i", 0.0833, 0.0024, 0.4669], ["C", "2i", 0.0884, 0.1542, 0.4137], ["C", "2i", 0.1459, 0.1969, 0.0628], ["C", "2i", 0.196, 0.1548, 0.2109], ["C", "2i", 0.2687, 0.2903, -0.0047], ["C", "2i", 0.282, 0.8803, 0.4311], ["C", "2i", 0.2982, 0.2641, 0.1437], ["C", "2i", 0.3343, 0.2647, 0.6711], ["C", "2i", 0.3458, 0.23, 0.2907], ["C", "2i", 0.3948, 0.2101, 0.9331], ["C", "2i", 0.3823, 0.7156, 0.4444], ["C", "2i", 0.3963, 0.9591, 0.364], ["C", "2i", 0.4204, 0.3581, 0.6074], ["H", "2i", -0.0384, 0.154, 0.216], ["H", "2i", 0.0845, 0.7825, 0.9334], ["H", "2i", 0.1603, 0.0524, 0.0511], ["H", "2i", 0.2567, 0.435, -0.0003], ["H", "2i", 0.2422, 0.0151, 0.1969], ["H", "2i", 0.2665, 0.4063, 0.1587], ["H", "2i", 0.2765, 0.3618, 0.31], ["H", "2i", 0.3053, 0.6447, 0.4934], ["H", "2i", 0.3362, 0.485, 0.5992], ["H", "2i", 0.4088, 0.066, 0.9268], ["H", "2i", 0.4848, 0.2839, 0.8859], ["H", "2i", 0.42, 0.7573, 0.7145], ["H", "2i", 0.4682, 0.7417, 0.8613], ["O", "2i", 0.0485, 0.714, 0.5821], ["N", "2i", 0.2827, 0.1192, 0.3552], ["N", "2i", 0.4167, 0.1067, 0.6862], ["Br", "2i", 0.0854, 0.371, 0.7466]], "relaxed_in": "r²SCAN+rVV10", "before_relaxation": {"source": "a measured one from the Crystallography Open Database", "space_group": "P-1", "cell": {"a": 4.741, "b": 7.724, "c": 16.873, "alpha": 95.98, "beta": 90.63, "gamma": 92.94}, "sites": [["C", "2i", 0.0831, 0.0015, 0.4678], ["C", "2i", 0.0898, 0.1492, 0.4146], ["C", "2i", 0.161, 0.1941, 0.0671], ["C", "2i", 0.2107, 0.1495, 0.2146], ["C", "2i", 0.2641, 0.2926, 0.0004], ["C", "2i", 0.2892, 0.8805, 0.4319], ["C", "2i", 0.307, 0.2558, 0.1469], ["C", "2i", 0.3213, 0.2649, 0.6689], ["C", "2i", 0.3533, 0.221, 0.2927], ["C", "2i", 0.374, 0.2231, 0.9353], ["C", "2i", 0.3897, 0.7196, 0.4455], ["C", "2i", 0.4043, 0.9546, 0.3658], ["C", "2i", 0.41, 0.3535, 0.6065], ["H", "2i", 0.0033, 0.1532, 0.22], ["H", "2i", 0.0448, 0.7934, 0.9275], ["H", "2i", 0.1922, 0.0688, 0.0535], ["H", "2i", 0.2478, 0.4154, 0.0061], ["H", "2i", 0.2569, 0.0264, 0.2016], ["H", "2i", 0.2685, 0.3797, 0.1617], ["H", "2i", 0.2923, 0.3404, 0.308], ["H", "2i", 0.3238, 0.6609, 0.489], ["H", "2i", 0.3367, 0.4628, 0.5988], ["H", "2i", 0.3939, 0.1008, 0.9275], ["H", "2i", 0.4347, 0.2945, 0.8956], ["H", "2i", 0.4397, 0.7715, 0.7146], ["H", "2i", 0.4864, 0.7516, 0.8591], ["O", "2i", 0.0478, 0.7221, 0.5813], ["N", "2i", 0.2882, 0.1136, 0.3569], ["N", "2i", 0.4068, 0.1097, 0.6846], ["Br", "2i", 0.065, 0.3675, 0.7429]]}}, "notes_on_the_results": {"notes": ["DFT reaches this structure both by itself and after a learned potential has taken the relaxation's first steps. No distortion of lower symmetry was looked for, except any that an order of spins or orbitals brings, so the crystal may be unstable against one.", "Its volume ends 5% smaller than in the measured structure from which it began. The calculation leaves out thermal and zero-point expansion.", "The strongest bonds, judged by their lengths, form separate C₂₆H₂₆O₂N₄Br₂ groups, and the shortest contact between those is H–H at 2.21 Å. Between atoms other than H it is C–N at 3.24 Å.", "No moments survive from a start with parallel spins.", "The band gap is direct, at the zone-boundary point k = (0.5, −0.5, 0.5). The conduction bands are as low at the zone-boundary point k = (0.5, −0.5, 0), to within 0.01 eV. Here k is in the reciprocal axes of the conventional cell.", "In our tests on crystals of molecules, so narrow a gap in r²SCAN+rVV10 was typically 25 to 40% narrower than HSE06's, which may itself be too narrow."]}, "run_times": {"relaxation_and_ground_state": ["The learned potential PET-MAD, first guess at the structure, which DFT may not use (60 atoms): 38 s on 4 vCPUs (AMD EPYC).", "r²SCAN+rVV10 single point, 2 runs (60 atoms, 18 k-points, spin-polarised): 15 to 18 s each on 16 vCPUs (AMD EPYC).", "r²SCAN+rVV10 relaxation, 4 runs (60 atoms): from 12 s (18 k-points, 2 steps) to 37 s (18 k-points, 14 steps) on 16 vCPUs (AMD EPYC), summing to 95 s.", "r²SCAN+rVV10 single point with band energies, 2 runs (60 atoms, 18 k-points): 17 s (bands at 67 k-points) and 20 s (bands at 62 k-points) on 16 vCPUs (AMD EPYC).", "Together these used 47 vCPU-minutes."]}}